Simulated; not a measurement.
{"reaction": "CrO2H2 → CrO2H + H", "what": "Loss of H from dihydridodioxochromium as a radical, in the gas", "about": "Each species is calculated as one uncharged molecule in vacuum, in its lowest form found, whatever its form in a real solid, liquid or vapour. Molecules are chosen to fill series, and some have never been made.", "series": ["Loss of H from MO2H2 as a radical, in the gas", "Loss of X from CrO2X2 as a radical, in the gas"], "method": {"program": "The DFT code, in Gaussian basis sets, with all electrons and scalar relativity (X2C).", "structures": "Shapes, conformers and spins were searched with the learned potential OrbMol-v2. The lowest few of each spin were then relaxed in PBE0-D3(BJ), which also gave the harmonic vibrations. That used x2c-TZVPPall on C and H, and the energies' basis on other atoms.", "energies": "Single points on those structures, each with a search for lower electronic states, in x2c-TZVPPall (quadruple zeta from K on) with added diffuse functions, and with no counterpoise correction. Open shells are unrestricted, and so is a singlet where that lowers it. Each species has the spin that is lowest in ωB97M-V, which is the main method. ωB97M(2) is a double hybrid. Its second-order term can fail badly for a partly filled d shell, above all in the first row.", "CCSD(T)": "On restricted Hartree–Fock orbitals, in x2c-TZVPPall, plus MP2's change on going to x2c-QZVPPall with added diffuse functions. Hf to Hg instead have cc-pwCVTZ-PP and cc-pwCVQZ-PP, with core potentials. The valence is correlated, with any shells just under it, and the rest is frozen. It isn't extrapolated to a complete basis.", "thermal_terms": "An ideal gas at 1 bar, of rigid rotors with PBE0-D3(BJ)'s unscaled harmonic vibrations. The entropy of modes under about 100 cm⁻¹ is damped by Grimme's formula. Only one conformer counts, so entropies and free energies of floppy molecules are rough. All the methods share these terms, and the spin–orbit shift.", "charges_and_bond_orders": "Intrinsic charges and spin populations come from the DFT code's own form of intrinsic atomic orbitals, and bond orders are Wiberg–Mayer indices in similar orbitals.", "spin_orbit_coupling": "Only degenerate radicals' first-order lowering is counted, from their PBE0 orbitals, or for a free atom from the DFT code's built-in PBE atom."}, "check_against_measurements": "This reaction counts as unchecked, as the check had too few cases like it. On 30 measured transition metals' bond enthalpies (nearly all to F, Cl or methyl, and none of them to Zr or Hf), ωB97M-V is off by a mean of 18 kJ/mol (4.8%), and passes the marks that were set beforehand.", "check_of_the_search": "Of 139 random reactions that were searched again, with 2.5 times the effort and other random starts, 0 of 263 species and 2 of 32 saddles came out over 4 kJ/mol lower. The largest fall in a barrier was 41 kJ/mol (13%). The reaction enthalpies moved by a mean of 0.1 kJ/mol (0.04%). That leaves out 1 whose repeat hadn't ended.", "doubts": ["Some of these results are doubtful; see the notes after them."], "products_less_reactants": {"enthalpy_at_298_K_kJ_per_mol": {"ωB97M-V": 208.3, "PBE0-D3(BJ)": 199.1, "r²SCAN-D4": 231.6, "ωB97M(2)": 254.4, "CCSD(T)": 233.1}, "agreement": "The 5 values agree on its sign. They span 55 kJ/mol, or 27% of ωB97M-V's.", "its_parts_kJ_per_mol": {"ωB97M-V electronic energy": 223.8, "spin–orbit shift": 0.0, "PBE0-D3(BJ) zero-point energy": -21.2, "heating to 298 K": 5.7}, "PBE0-D3(BJ)_entropy_at_298_K_J_per_mol_K": 124, "ωB97M-V_Gibbs_energy_at_1_bar_kJ_per_mol": {"298 K": 171, "500 K": 146, "700 K": 120}, "D3(BJ)_dispersion's_part_of_PBE0's_value_kJ_per_mol": 1.6}, "the_broken_bond_in_PBE0-D3(BJ)": {"ligand": "H", "distances_Å": {"Cr–H": 1.57}, "bond_order": 0.76, "relaxed_force_constant_N_per_m": 225, "ligand's_intrinsic_charge_e": -0.2, "ligand's_Bader_charge_e": -0.26, "electronic_energy_to_part_the_unrelaxed_fragments_kJ_per_mol": 219, "their_relaxation_afterwards_kJ_per_mol": {"the rest": -4, "the ligand": 0}}, "ceilings_on_the_rate": {"method": "A rough ceiling, as no path was searched: the equilibrium constant, times the rate at which the two products would rejoin if every collision of hard spheres 5 Å across did so, and at most kT/h. A barrier to rejoining, a change of spin or the need to line up makes the real rate lower, perhaps by powers of ten. It's the forward rate alone, in the high-pressure limit, so a small molecule at a reactor's pressure can be far slower, and a surface far faster. The rates aren't checked against measurements, and an error of 10 kJ/mol changes one 8-fold at 300 °C. The methods share their entropies, whose error can be tenfold too, and isn't in the spread.", "200 °C": {"log10_of_the_rate_per_s": {"ωB97M-V": -5.9, "PBE0-D3(BJ)": -4.9, "r²SCAN-D4": -8.5, "ωB97M(2)": -11.0, "CCSD(T)": -8.6}, "spread_across_methods_in_powers_of_ten": 6.1, "in_ωB97M-V": {"set_by": "the products' parting", "ΔH_kJ_per_mol": 210, "log10_of_the_prefactor_of_exp(−ΔH/RT)_per_s": 17.3}}, "300 °C": {"log10_of_the_rate_per_s": {"ωB97M-V": -1.9, "PBE0-D3(BJ)": -1.0, "r²SCAN-D4": -4.0, "ωB97M(2)": -6.1, "CCSD(T)": -4.1}, "spread_across_methods_in_powers_of_ten": 5.0, "in_ωB97M-V": {"set_by": "the products' parting", "ΔH_kJ_per_mol": 211, "log10_of_the_prefactor_of_exp(−ΔH/RT)_per_s": 17.4}}, "400 °C": {"log10_of_the_rate_per_s": {"ωB97M-V": 0.9, "PBE0-D3(BJ)": 1.7, "r²SCAN-D4": -0.9, "ωB97M(2)": -2.6, "CCSD(T)": -1.0}, "spread_across_methods_in_powers_of_ten": 4.3, "in_ωB97M-V": {"set_by": "the products' parting", "ΔH_kJ_per_mol": 212, "log10_of_the_prefactor_of_exp(−ΔH/RT)_per_s": 17.4}}}, "species": [{"species": "CrO2H2", "name": "dihydridodioxochromium", "formula": "H2CrO2", "spin": "singlet", "starts_relaxed": {"by the learned potential": 16, "by DFT, until clearly higher": 3}, "in_PBE0-D3(BJ)": {"bonds_to_the_centre": [{"ligand": "O", "count": 2, "distances_Å": {"Cr–O": 1.535}, "bond_order": 1.91, "relaxed_force_constant_N_per_m": 933, "ligand's_intrinsic_charge_e": -0.42}, {"ligand": "H", "count": 2, "distances_Å": {"Cr–H": 1.57}, "bond_order": 0.76, "relaxed_force_constant_N_per_m": 225, "ligand's_intrinsic_charge_e": -0.2}], "angles_degrees": {"H–Cr–H": [124], "H–Cr–O": [105], "O–Cr–O": [112]}, "centre's_charge_e": {"intrinsic": 1.23, "Bader": 1.83}, "dipole_moment_D": 2.05, "highest_filled_level_eV": -9.9, "orbital_gap_eV": 5.54, "zero_point_energy_kJ_per_mol": 55.2, "entropy_at_298_K_J_per_mol_K": 266, "strongest_harmonic_infrared_bands_[cm⁻¹,km/mol]": [[469, 1], [730, 53], [1159, 287], [1977, 64], [1988, 80]], "atoms_Å": "Cr 0.000 0.000 0.000; O -0.201 1.092 -1.060; O 0.782 0.518 1.216; H 0.943 -1.060 -0.674; H -1.440 -0.315 0.540"}}, {"species": "CrO2H", "name": "hydridodioxochromium", "formula": "HCrO2", "spin": "doublet", "⟨S²⟩_in_ωB97M-V": 0.771, "starts_relaxed": {"by the learned potential": 16, "by DFT, until clearly higher": 5}, "in_PBE0-D3(BJ)": {"bonds_to_the_centre": [{"ligand": "O", "count": 2, "distances_Å": {"Cr–O": 1.555}, "bond_order": 1.87, "relaxed_force_constant_N_per_m": 849, "ligand's_intrinsic_charge_e": -0.52}, {"ligand": "H", "count": 1, "distances_Å": {"Cr–H": 1.569}, "bond_order": 0.76, "relaxed_force_constant_N_per_m": 220, "ligand's_intrinsic_charge_e": -0.22}], "angles_degrees": {"H–Cr–O": [104], "O–Cr–O": [117]}, "centre's_charge_e": {"intrinsic": 1.26, "Bader": 1.77}, "centre's_intrinsic_spin_population": 1.19, "dipole_moment_D": 3.63, "highest_filled_level_eV": -8.41, "orbital_gap_eV": 4.23, "zero_point_energy_kJ_per_mol": 34.0, "entropy_at_298_K_J_per_mol_K": 274, "strongest_harmonic_infrared_bands_[cm⁻¹,km/mol]": [[355, 3], [470, 59], [1101, 361], [1974, 98]], "atoms_Å": "Cr 0.000 0.000 0.000; O 1.140 -0.891 -0.570; O 0.333 1.503 0.220; H -0.216 -0.553 1.453"}}, {"species": "H", "name": "hydrogen atom", "formula": "H", "smiles": "[H]", "spin": "doublet", "⟨S²⟩_in_ωB97M-V": 0.75}], "notes_on_the_results": {"doubts": ["CCSD(T) is unsure for CrO2H2, whose T1 diagnostic is 0.043.", "The DFT code warned of CrO2H2 in CCSD(T) (failed full ci check), so that method's value is less sure.", "CCSD(T) is unsure for CrO2H, whose T1 diagnostic is 0.050.", "The DFT code warned of CrO2H in CCSD(T) (failed full ci check), so that method's value is less sure."]}, "run_times": ["search over shapes, conformers and spins, with the learned potential OrbMol-v2, 2 runs (4 to 5 atoms): 19 to 20 s each on 4 vCPUs (Intel Xeon).", "PBE0-D3(BJ) relaxations and vibrations, in the DFT code, 3 runs (1 to 5 atoms): 4 to 290 s each on 4 vCPUs (AMD EPYC, Intel Xeon).", "single points in four functionals, with PBE0's charges and bond orders, in the DFT code, 3 runs (1 to 5 atoms): 7 to 69 s each on 4 vCPUs (AMD EPYC, Intel Xeon).", "CCSD(T) in a triple-zeta basis, and MP2 in a quadruple-zeta one, in the DFT code (5 atoms): 40 s on 8 vCPUs (AMD EPYC).", "CCSD(T) in a triple-zeta basis, and MP2 in a quadruple-zeta one, in the DFT code, 2 runs (1 to 4 atoms): 2 to 183 s each on 4 vCPUs (AMD EPYC).", "PBE0-D3(BJ) single points of the two unrelaxed fragments, in the DFT code (4 atoms): 9 s on 4 vCPUs (AMD EPYC)."]}